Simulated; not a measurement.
{"formula": "La2CuInS5", "space_group": "Pnma", "property": "lattice thermal conductivity", "of": {"temperature_K": 300}, "method": {"name": "the phonons' Boltzmann equation with three-phonon, four-phonon and isotope scattering, and wave-like tunnelling between branches, on forces from r²SCAN", "program": "The DFT code, phono3py 4.13 and FourPhonon 1.3, with our own scripts for the force constants", "known_error": "In our test of r²SCAN near 300 K on 7 crystals with such strongly damped phonons, it was typically a factor of 1.4 from the measured value, and mostly too low."}, "notes": ["The crystal is taken as perfectly ordered, and any mixing of its elements on one kind of site, as in a solid solution, would usually lower the conductivity, and greatly if their masses differ widely.", "The conductivity is a mean over directions, for the perfect lattice as it is at 0 K, whether or not that survives to this temperature.", "The force constants were fitted to the forces in 40 randomly displaced supercells, with Born charges found by perturbation theory with r²SCAN.", "The strongest bonds set the cubic forces' share, which says little of a loosely held atom.", "The carriers' medians are weighted by the heat that each mode carries, and that of the free path needn't be the product of the other two. These medians follow whichever modes still carry the heat, so more scattering can raise them.", "Branches are counted from the lowest at each wavevector.", "The phonons' mesh has 165 wavevectors, and a listed mode's share of the heat is that of all its equivalent wavevectors together. The modes nearest Γ also stand for the longer waves that the mesh misses, so their shares, and those of the lowest frequencies, depend on the mesh.", "Tunnelling between branches is in the conductivity, and is left out of the shares of the heat and of the medians.", "An element's sites are numbered in the order in which the structure lists them.", "Wavevectors q are in the reciprocal axes of the conventional cell.", "The remaining notes are on the crystal's structure and ground state.", "r²SCAN puts Cu's and Ag's filled d levels too high, so such a compound's gap is typically 0.6 to 1.1 eV too narrow, and can close."], "caution": "Some of these results are doubtful; see the notes after them.", "values": {"conductivity_W_per_m_K": 1.3, "conductivity_by_axis_W_per_m_K": {"a": 1.1, "b": 1.8, "c": 0.98}, "isotopically_pure_conductivity_W_per_m_K": 1.3, "conductivity_in_100_nm_grains_W_per_m_K": 1.0, "conductivity_by_axis_within_one_100_nm_grain_W_per_m_K": {"a": 0.82, "b": 1.5, "c": 0.75}, "frequency_below_which_heat_is_carried_in_100_nm_grains_cm-1": {"50%": 47, "90%": 138}, "percent_of_heat_by_the_lowest_three_branches_in_100_nm_grains": 44, "lattice_thermal_diffusivity_mm2_per_s": 0.71, "isochoric_heat_capacity_MJ_per_m3_K": 1.79, "heat_carriers": {"median_free_path_nm": 16, "median_speed_km_per_s": 2.2, "median_lifetime_ps": 7.9, "percent_of_heat_capacity_that_carries_half_the_heat": 0.54}, "frequency_below_which_heat_is_carried_cm-1": {"50%": 40, "90%": 118}, "percent_of_heat_by_frequency_cm-1": {"0 to 20": 7, "20 to 40": 43, "40 to 60": 21, "60 to 80": 6, "80 to 100": 7, "100 to 120": 6, "120 to 140": 2, "140 to 160": 3, "over 160": 4}, "percent_of_heat_by_branch": {"1": 18, "2": 20, "3": 14, "4": 3, "5": 11, "6": 3, "7 to 108": 31}, "modes_that_carry_the_most_heat": [{"branch": 3, "at": "q = (1/5, 0, 0)", "equivalent_wavevectors": 2, "frequency_cm-1": 27, "speed_km_per_s": 4.5, "lifetime_ps": 27, "percent_of_heat": 5.5}, {"branch": 5, "at": "q = (0, 0, 1/3)", "equivalent_wavevectors": 2, "frequency_cm-1": 31, "speed_km_per_s": 3.9, "lifetime_ps": 24, "percent_of_heat": 4.6}, {"branch": 3, "at": "q = (0, 1/11, 0)", "equivalent_wavevectors": 2, "frequency_cm-1": 41, "speed_km_per_s": 4.8, "lifetime_ps": 12, "percent_of_heat": 4.0}, {"branch": 2, "at": "q = (0, 1/11, 1/3)", "equivalent_wavevectors": 4, "frequency_cm-1": 27, "speed_km_per_s": 2.5, "lifetime_ps": 24, "percent_of_heat": 3.4}, {"branch": 2, "at": "q = (1/5, 1/11, 1/3)", "equivalent_wavevectors": 8, "frequency_cm-1": 30, "speed_km_per_s": 2.4, "lifetime_ps": 15, "percent_of_heat": 3.3}, {"branch": 1, "at": "q = (1/5, 0, 1/3)", "equivalent_wavevectors": 4, "frequency_cm-1": 21, "speed_km_per_s": 2.4, "lifetime_ps": 28, "percent_of_heat": 3.1}, {"branch": 5, "at": "q = (1/5, 0, 1/3)", "equivalent_wavevectors": 4, "frequency_cm-1": 39, "speed_km_per_s": 4.0, "lifetime_ps": 9.3, "percent_of_heat": 3.1}, {"branch": 2, "at": "q = (1/5, 0, 0)", "equivalent_wavevectors": 2, "frequency_cm-1": 16, "speed_km_per_s": 2.7, "lifetime_ps": 38, "percent_of_heat": 2.7}], "heat_capacity_weighted_anharmonic_linewidth_percent_of_frequency": 4.6, "cubic_forces_at_classical_thermal_displacements_percent_of_harmonic": 19, "four_phonon_percent_of_heat_carrying_phonons_scattering": 14, "tunnelling_percent_of_conductivity": 23}, "structure": {"cell": {"a": 11.605, "b": 3.963, "c": 16.915}, "sites": [["La", "4c", 0.0194, 0.25, 0.1784], ["La", "4c", 0.364, 0.25, 0.0925], ["Cu", "4c", 0.4134, 0.25, 0.4986], ["In", "4c", 0.3052, 0.25, 0.8609], ["S", "4c", 0.0127, 0.25, 0.694], ["S", "4c", 0.1018, 0.25, 0.9278], ["S", "4c", 0.1132, 0.25, 0.4617], ["S", "4c", 0.2594, 0.25, 0.273], ["S", "4c", 0.3182, 0.25, 0.6154]], "relaxed_in": "r²SCAN", "starting_structure": "a calculated one from the Materials Project"}, "ground_state": {"method": "r²SCAN", "program": "dft", "energy_above_hull_meV_per_atom": 0, "magnetic_order": "none"}, "notes_on_the_results": {"notes": ["The conductivity would be 17% higher without four-phonon scattering, and 1% lower in the relaxation-time approximation.", "Our own correction for the longest sound waves, which phono3py's mesh samples poorly, gives 13% of the conductivity.", "The grains' walls are taken to scatter every phonon. The conductivity in grains includes 0.29 W/(m K) of tunnelling, which was calculated again with the walls' scattering added to the modes' widths. The values by axis within one grain include tunnelling.", "Tunnelling isn't calculated again for the mean values without four-phonon scattering and with one isotope of each element, but is held at 0.29 W/(m K).", "By the fitted force constants, the lowest optical mode at Γ is 38 cm⁻¹, moving the atoms mostly along b, with 37% of its kinetic energy on La (26% on La1 and 11% on La2), 27% on In, 19% on S and 18% on Cu; and the lowest mode of the waves that double the cell, at q = (0, 0, 1/2), is 23 cm⁻¹, moving the atoms mostly along a, with 47% of its kinetic energy on La (24% on La2 and 23% on La1), 24% on S, 18% on In and 10% on Cu. Under 40 cm⁻¹ the fit can be off by tens of cm⁻¹, and can hide a weak instability. A mode can be low because its atoms are heavy, so these shares needn't show which atom is held most loosely.", "At 300 K its phonons are strongly damped. Heat then also shifts their frequencies, which is left out, and can change the value by a third or more.", "A separate calculation of its harmonic spectrum, by frozen waves, found no imaginary mode at its own wavevectors."]}, "run_times": {"this_property": ["Drawing of randomly displaced supercells: 2 s on 4 vCPUs (AMD EPYC).", "r²SCAN single point, 44 runs: from 20 s (108 atoms, 4 k-points) to 4.5 min (180 atoms, 2×2×2 k-mesh) on 16 vCPUs, summing to 34 min.", "r²SCAN DFPT permittivity and Born charges with their ground state (36 atoms, 32 k-points, further k-points of its own for the field's response): 2.1 min on 16 vCPUs (AMD EPYC).", "phono3py and FourPhonon, phonon Boltzmann transport with three-phonon scattering and randomly sampled four-phonon processes, after a fit of force constants to given forces (36 atoms, 165 three-phonon q-points): 12 min on 16 vCPUs (AMD EPYC).", "Together these used 13 vCPU-hours."]}}